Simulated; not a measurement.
{"formula": "LiFeVSe3", "space_group": "P2_1/m", "property": "relaxed structure and formation energy", "method": {"name": "r²SCAN", "program": "dft", "known_error": "On magnetic metals in our tests, it missed measured formation enthalpies by 0.08 eV per atom and volumes by 2% on average. Its competing phases and elements may have used any of our builds. Put on one zero, their energies agreed within 0.13 meV per atom in nine of ten, but about one magnetic run in fifty ended in another state."}, "notes": ["The hull is built from a list of measured and predicted phases of these elements, in the same method. Most of those were relaxed by a learned potential and then loosely by DFT, which in a few left the potential's cell as it was.", "In our tests the cohesive energies of 22 transition metals missed by 0.4 eV per atom on average, and a compound carries its elements' errors in proportion.", "A label such as Se1 counts that element's sites, in the structure's order.", "Our list of phases has no other structure of this formula, so none was compared.", "r²SCAN can give a metal moments that are too large, or that the real one lacks, and can choose the wrong order."], "caution": "Some of these results are doubtful; see the notes after them.", "values": {"formation_energy_eV_per_atom": -0.869, "energy_above_hull_meV_per_atom": 48, "cohesive_energy_eV_per_atom": 3.95, "band_gap_eV": 0.0, "states_at_fermi_level_per_eV_per_atom": 0.12, "unenhanced_sommerfeld_coefficient_mJ_per_K2_per_mol_of_atoms": 0.28, "density_g_per_cm3": 5.03, "volume_Å3_per_atom": 19.3, "magnetic_order": "antiferromagnetic", "kind_of_order_is_decided_in_this_method": false, "net_moment_μB_per_formula_unit": 0.0, "dimensions_of_bonding": 3, "is_polar": false, "nearest_neighbours_Å": {"Fe–Se": 2.35, "V–Se": 2.55, "Li–Se": 2.68}, "neighbours": {"Li": "6 Se (2 at 2.68, 2 at 2.92 and 2 at 3.06 Å) [LiSe₆ trigonal prism; 1 more Se at 3.49 Å]", "Fe": "4 Se (1 at 2.35, 2 at 2.43 and 1 at 2.56 Å), 2 Fe at 2.57 Å and 2 V at 2.97 Å [FeSe₄ tetrahedron, angles 95 to 118°]", "V": "6 Se at 2.55 to 2.63 Å and 2 Fe at 2.97 Å [VSe₆ octahedron, angles 82 to 100°]", "Se1": "1 Fe at 2.35 Å, 2 V at 2.55 Å and 2 Li at 2.92 Å", "Se2": "3 Fe (2 at 2.43 and 1 at 2.56 Å), 1 V at 2.63 Å and 2 Li at 3.06 Å", "Se3": "3 V (2 at 2.57 and 1 at 2.62 Å) and 2 Li at 2.68 Å"}, "shortest_distances_of_other_pairs_Å": {"Li–Fe": 3.52, "Li–V": 3.58, "Li–Li": 3.6, "V–V": 3.6}, "lowest_mixture_of_other_formulas": [{"formula": "V3Se4", "space_group": "C2/m", "share_of_atoms": 0.389, "formation_energy_eV_per_atom": -1.047, "structure_is_from": "the Materials Project"}, {"formula": "Fe4Se5", "space_group": "P4/n", "share_of_atoms": 0.25, "formation_energy_eV_per_atom": -0.429, "structure_is_from": "our own calculations"}, {"formula": "Li2Se", "space_group": "Fm-3m", "share_of_atoms": 0.25, "formation_energy_eV_per_atom": -1.429, "structure_is_from": "the Materials Project"}, {"formula": "FeSe", "space_group": "P4/nmm", "share_of_atoms": 0.111, "formation_energy_eV_per_atom": -0.411, "structure_is_from": "the Materials Project"}], "energy_above_that_mixture_meV_per_atom": 48}, "structure": {"cell": {"a": 7.378, "b": 3.6, "c": 9.057, "beta": 105.68}, "sites": [["Li", "2e", 0.262, 0.25, 0.245], ["Fe", "2e", 0.4171, 0.25, 0.9037], ["V", "2e", 0.8174, 0.25, 0.3331], ["Se", "2e", 0.4187, 0.25, 0.6445], ["Se", "2e", 0.7718, 0.25, 0.0345], ["Se", "2e", 0.926, 0.25, 0.6334]], "relaxed_in": "r²SCAN", "before_relaxation": {"source": "a calculated one from the Open Quantum Materials Database", "space_group": "P2_1/m", "cell": {"a": 7.278, "b": 3.458, "c": 9.085, "beta": 108.42}, "sites": [["Li", "2e", 0.2343, 0.25, 0.2226], ["Fe", "2e", 0.4193, 0.25, 0.8976], ["V", "2e", 0.7967, 0.25, 0.3197], ["Se", "2e", 0.4297, 0.25, 0.6419], ["Se", "2e", 0.7781, 0.25, 0.0388], ["Se", "2e", 0.9293, 0.25, 0.6251]]}}, "notes_on_the_results": {"notes": ["DFT reaches this structure both by itself and after a learned potential has taken the relaxation's first steps. No distortion of lower symmetry was looked for, except any that an order of spins or orbitals brings, so the crystal may be unstable against one.", "The states at the Fermi level are averaged over about 0.1 eV. Its bands overlap so little that this average may be what gives it most of them, so they and the Sommerfeld coefficient are only rough.", "Through its 6 Se, Li shares faces with 2 Li, edges with 3 Fe and 2 V, and corners with 2 Fe and 8 V. Through its 4 Se, Fe shares edges with 3 Li, 2 Fe and 2 V, and corners with 2 Li, 2 Fe (Fe–Se–Fe 95°) and 1 V. Through its 6 Se, V shares edges with 2 Li, 2 Fe and 4 V, and corners with 8 Li and 1 Fe.", "The formation energy is relative to bcc Li, ferromagnetic bcc Fe, bcc V and trigonal Se.", "The magnetic order is undecided, since the lowest states are too close to rank with confidence.", "Any gap is under 0.05 eV, as the valence and conduction bands touch or nearly do. They are at most 0.01 eV apart.", "Its bands, in r²SCAN, touch or overlap only slightly, and that functional can close a real gap."]}, "run_times": {"relaxation_and_ground_state": ["The learned potential PET-OMat, first guess at the structure, which DFT may not use (12 atoms): 7 s on 4 vCPUs (AMD EPYC).", "r²SCAN single point, 2 runs (12 atoms, 48 k-points, spin-polarised): 6.5 to 6.9 min each on 4 vCPUs (Intel Xeon).", "r²SCAN relaxation, 8 runs (spin-polarised): from 21 s (12 atoms, 70 k-points, 7 steps) to 3.1 min (24 atoms, 100 k-points, 10 steps) on 16 vCPUs (Intel Xeon), summing to 14 min.", "r²SCAN single point (12 atoms, 140 k-points, light settings): 19 s on 4 vCPUs (Intel Xeon).", "r²SCAN single point, 33 runs (spin-polarised): from 9 s (24 atoms, 72 k-points, light settings) to 2.0 min (24 atoms, 216 k-points) on 16 vCPUs, summing to 15 min.", "r²SCAN single point with band energies, 3 runs (24 atoms, 180 k-points, spin-polarised): from 90 s (bands at 66 k-points) to 3.1 min (bands at 166 k-points) on 16 vCPUs (Intel Xeon), summing to 6.3 min.", "Together these used 10 vCPU-hours."]}}